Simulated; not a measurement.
{"material": "amorphous SiO₂/largely crystalline HfO₂ with an oxide layer of 50% In and 50% Th", "family": "dipole layers between amorphous silica and largely crystalline hafnia", "design": {"dopant": "Th", "codopant": "In", "share": 50}, "added_cations_1e14_per_cm2": {"In": 3.63, "Th": 3.63}, "method": "Learned potentials made this structure. NEP89 quenched the two films, and PET-MAD relaxed them, and then, with every mass set to 25 u, melted the middle of the stack at 5000 K, held it at 3200 K for 4.5 ps, cooled it to 1400 K in 9 ps and then to 100 K, and relaxed it. r²SCAN at 500 eV (PAW, Γ point, dipole correction) then relaxed it for up to 12 steps, towards 0.12 eV/Å. Atoms tagged 0 stayed where the potentials put them, and those tagged 2 moved as one body. The undoped stacks' and crystalline oxides' values were calculated beforehand in the DFT code, with the same PAW files. A threshold shift is the vacuum step of a blank, which is the same stack with a layer of HfO₂, less this stack's.", "check_against_measurements": "This method missed its check: for six elements, differences between mean shifts were 0.32 V off, where 0.25 was allowed and predicting no change gives 0.44. That supports a large change's direction, and not its size. The other quantities are unchecked. No measured shift was compared for In. No measured shift was compared for Th.", "limits": "There is no silicon channel, gate metal or fixed charge, and the layer was put at the interface by hand. The potentials have no explicit long-range electrostatics. PET-MAD's energies favour large dipoles more than r²SCAN's do, so it probably exaggerates differences between layers. The slab's free faces can set its gap. The melt's height is fixed by an assumed volume for each oxide, which the added thickness mostly repeats.", "note": "This is one small glass. Its step scatters from glass to glass by 0.6 to 1.2 V, depending on the layer, so only the mean of many is a prediction. A state's shares are as the DFT code divides it among the atoms, and another division would give other shares.", "zero_of_the_shifts": "The blank only adds HfO₂ to HfO₂, which should shift nothing, yet its vacuum step lies 0.26 ± 0.05 V from that of the stack with no layer, for an unknown cause. So the zero of these shifts is unsure by about that much, and those from the blank were mostly more negative than the measured ones. This layer's mean shift is negative from the blank and positive from the stack with no layer, so the calculation doesn't show which way it moves a threshold.", "threshold_shift_of_all_cells_V": {"mean": -0.2, "standard_error": 0.065, "cells": 126, "mean_from_the_stack_with_no_layer": 0.063}, "r2SCAN": {"vacuum_step_hafnia_less_silica_eV": -1.549, "slab_gap_eV": 3.505, "highest_filled_state_shares": {"O": 0.94, "Si": 0.01, "Hf": 0.01, "Th": 0.02, "In": 0.02}, "lowest_empty_state_shares": {"O": 0.52, "Si": 0.02, "Hf": 0.04, "Th": 0.04, "In": 0.38}, "threshold_shift_V": 0.447, "largest_force_left_eV_per_angstrom": 0.074, "dopants": {"In": {"effective_coordination_number": 5.04, "oxygen_bond_angstrom": 2.133, "share_of_its_oxygens_on_Si": 0.25, "share_of_its_oxygens_on_Hf": 0.56}, "Th": {"effective_coordination_number": 5.87, "oxygen_bond_angstrom": 2.367, "share_of_its_oxygens_on_Si": 0.27, "share_of_its_oxygens_on_Hf": 0.68}}, "Si_O_Si_bridges": 43, "oxygens_on_one_Si": 10, "O_O_bonds": 0}, "structure_from_the_learned_potentials": {"cell_angstrom": [10.5, 10.5, 29.0], "elements": "O Si O Si O O Si Si O Si O Si O O O O Si O O O O Si Si O O O Si O O O O O Si O O O O Si O O O O Si O O Si Si Si O O O Si O O Si O O O O O O Si Si O O O O O Si Si Si Si O O O O O Hf O Hf O Hf O O O O Hf O O O Hf O O O Hf Hf O O O O O Hf O O O Hf O O O O O Hf Hf Hf Hf Hf Hf O O Hf O O O O Hf Hf O Hf O O Hf O Hf O O O O Hf Hf Hf O O O O O O O Th O Th O O Th O O In O O In In O O Th In O O", "tags": "1100011110000011101010000110011010101000100101000000110010011111111111001212111211112212122112111112212212221221121221222122121222221111221212111111111111111111111111", "positions_angstrom": [[1.52, 2.056, 14.336], [6.902, 2.424, 10.99], [5.775, 4.204, 5.355], [0.482, 7.724, 5.998], [7.397, 4.171, 7.365], [2.822, 3.649, 9.734], [5.475, 10.494, 10.665], [1.626, 1.365, 12.817], [8.223, 1.679, 11.547], [7.151, 4.893, 5.918], [1.87, 5.605, 8.234], [2.647, 4.184, 8.244], [4.549, 8.046, 6.256], [10.038, 4.964, 7.23], [7.068, 2.804, 9.446], [6.018, 5.906, 10.872], [5.918, 6.988, 9.701], [0.224, 9.252, 5.454], [7.386, 7.738, 9.643], [6.677, 8.81, 7.369], [5.57, 1.549, 11.112], [1.114, 0.074, 5.906], [10.056, 5.0, 5.598], [2.691, 8.866, 8.159], [0.391, 0.531, 7.275], [1.455, 4.929, 11.619], [2.69, 3.903, 11.315], [0.072, 7.45, 7.574], [1.223, 1.496, 5.125], [10.238, 5.823, 9.78], [0.161, 1.175, 12.147], [8.544, 4.627, 5.094], [3.305, 8.848, 9.701], [0.797, 4.043, 5.118], [2.448, 2.45, 11.972], [3.434, 2.932, 5.409], [6.715, 10.198, 9.623], [5.918, 7.465, 6.887], [4.088, 4.281, 7.508], [10.306, 6.548, 5.116], [9.982, 0.523, 15.331], [8.363, 1.619, 7.46], [0.286, 5.98, 8.254], [10.08, 3.378, 10.716], [2.669, 10.062, 5.96], [5.609, 4.935, 12.095], [9.507, 0.617, 8.082], [7.537, 9.067, 8.715], [5.611, 6.534, 8.179], [2.092, 7.518, 5.946], [8.942, 9.605, 8.187], [4.738, 3.371, 6.312], [3.205, 6.291, 13.578], [9.889, 1.064, 9.589], [7.131, 2.637, 7.849], [1.788, 3.089, 7.372], [9.378, 5.35, 12.364], [5.706, 2.26, 7.082], [6.842, 6.506, 5.95], [6.72, 3.704, 11.979], [4.008, 10.309, 10.005], [9.745, 1.834, 10.984], [5.85, 9.546, 13.685], [4.639, 7.924, 9.996], [4.111, 4.436, 11.846], [2.255, 8.427, 10.831], [5.661, 9.728, 12.092], [2.293, 10.455, 13.09], [2.675, 2.923, 15.133], [10.349, 4.928, 11.167], [1.808, 2.898, 5.734], [3.081, 8.616, 6.594], [9.78, 3.77, 14.76], [2.056, 8.978, 23.902], [9.411, 4.173, 17.363], [5.556, 8.976, 23.898], [5.644, 8.062, 20.25], [1.987, 8.166, 17.588], [5.118, 3.922, 16.804], [3.807, 2.578, 23.464], [0.507, 6.63, 17.758], [4.711, 4.105, 18.745], [9.111, 2.759, 19.891], [6.572, 3.13, 19.011], [3.809, 4.048, 22.073], [7.309, 4.046, 22.082], [8.235, 4.314, 18.87], [2.065, 6.535, 23.846], [5.064, 0.74, 17.341], [0.306, 4.051, 22.086], [7.306, 2.574, 23.469], [7.319, 8.993, 14.04], [2.13, 0.457, 20.092], [9.056, 6.534, 23.854], [5.426, 2.17, 15.792], [0.435, 6.493, 19.77], [5.696, 0.415, 20.17], [2.62, 9.626, 16.004], [1.646, 4.861, 20.17], [2.06, 3.726, 23.894], [7.311, 1.321, 21.882], [4.589, 9.499, 16.282], [3.815, 6.576, 21.888], [0.299, 1.325, 21.888], [7.253, 6.066, 18.376], [5.559, 5.165, 22.37], [0.304, 9.296, 22.088], [7.31, 6.574, 21.891], [0.303, 7.872, 14.101], [3.805, 9.296, 22.081], [9.055, 3.725, 23.902], [1.25, 0.639, 16.289], [4.092, 7.036, 19.847], [3.808, 7.827, 23.475], [3.989, 0.566, 19.225], [0.306, 7.829, 23.482], [9.057, 5.166, 22.378], [3.486, 2.565, 19.117], [5.558, 1.282, 23.834], [7.307, 7.826, 23.478], [3.806, 1.321, 21.882], [8.955, 0.042, 20.208], [7.309, 9.293, 22.084], [5.558, 6.532, 23.848], [7.484, 7.394, 19.885], [0.305, 2.578, 23.472], [3.899, 5.904, 18.176], [5.558, 10.41, 22.365], [0.309, 6.577, 21.896], [9.055, 8.977, 23.906], [2.055, 10.413, 22.371], [5.554, 3.724, 23.895], [9.158, 9.615, 18.312], [3.769, 9.113, 18.271], [2.945, 1.862, 16.328], [9.079, 5.503, 20.247], [2.055, 1.286, 23.839], [9.055, 10.414, 22.372], [7.528, 1.376, 19.721], [2.06, 5.167, 22.372], [5.405, 7.664, 16.431], [9.053, 1.283, 23.845], [2.371, 7.054, 15.992], [5.316, 5.321, 20.27], [2.142, 4.373, 15.571], [4.579, 8.644, 14.211], [8.414, 6.114, 15.308], [4.192, 5.81, 15.418], [2.096, 7.661, 19.65], [0.977, 2.443, 19.791], [5.998, 5.417, 13.6], [8.257, 0.962, 17.821], [0.142, 5.71, 15.614], [0.671, 9.679, 17.673], [9.058, 8.545, 16.521], [9.071, 2.335, 16.203], [4.154, 3.097, 14.477], [5.554, 0.293, 14.787], [9.276, 9.156, 14.569], [8.031, 4.565, 13.855], [7.333, 8.782, 18.407], [9.462, 8.012, 19.662], [2.361, 8.207, 13.094], [7.404, 7.332, 16.654], [7.217, 2.775, 15.256], [0.549, 1.901, 17.671]]}, "structure_after_r2SCAN": {"cell_angstrom": [10.5, 10.5, 29.0], "elements": "O Si O Si O O Si Si O Si O Si O O O O Si O O O O Si Si O O O Si O O O O O Si O O O O Si O O O O Si O O Si Si Si O O O Si O O Si O O O O O O Si Si O O O O O Si Si Si Si O O O O O Hf O Hf O Hf O O O O Hf O O O Hf O O O Hf Hf O O O O O Hf O O O Hf O O O O O Hf Hf Hf Hf Hf Hf O O Hf O O O O Hf Hf O Hf O O Hf O Hf O O O O Hf Hf Hf O O O O O O O Th O Th O O Th O O In O O In In O O Th In O O", "tags": "1100011110000011101010000110011010101000100101000000110010011111111111001212111211112212122112111112212212221221121221222122121222221111221212111111111111111111111111", "positions_angstrom": [[1.492, 2.49, 14.186], [6.887, 2.475, 10.974], [5.775, 4.204, 5.355], [0.482, 7.724, 5.998], [7.397, 4.171, 7.365], [2.811, 3.596, 9.701], [5.509, 10.577, 10.553], [1.531, 1.516, 12.854], [8.187, 1.701, 11.539], [7.151, 4.893, 5.918], [1.87, 5.605, 8.234], [2.647, 4.184, 8.244], [4.549, 8.046, 6.256], [10.038, 4.964, 7.23], [7.082, 2.839, 9.436], [5.957, 5.924, 10.822], [5.872, 7.031, 9.691], [0.224, 9.252, 5.454], [7.344, 7.776, 9.674], [6.677, 8.81, 7.369], [5.552, 1.609, 11.07], [1.114, 0.074, 5.906], [10.056, 5.0, 5.598], [2.691, 8.866, 8.159], [0.391, 0.531, 7.275], [1.431, 4.775, 11.633], [2.696, 3.807, 11.278], [0.072, 7.45, 7.574], [1.223, 1.496, 5.125], [10.277, 5.858, 9.781], [0.118, 1.269, 12.123], [8.544, 4.627, 5.094], [3.313, 8.952, 9.676], [0.797, 4.043, 5.118], [2.513, 2.3, 11.858], [3.434, 2.932, 5.409], [6.761, 10.277, 9.549], [5.918, 7.465, 6.887], [4.088, 4.281, 7.508], [10.306, 6.548, 5.116], [10.069, 0.665, 15.013], [8.363, 1.619, 7.46], [0.286, 5.98, 8.254], [9.982, 3.412, 10.621], [2.669, 10.062, 5.96], [5.559, 4.969, 12.045], [9.507, 0.617, 8.082], [7.537, 9.067, 8.715], [5.611, 6.534, 8.179], [2.092, 7.518, 5.946], [8.942, 9.605, 8.187], [4.738, 3.371, 6.312], [3.347, 6.438, 13.278], [9.879, 1.051, 9.59], [7.131, 2.637, 7.849], [1.788, 3.089, 7.372], [9.376, 5.422, 12.282], [5.706, 2.26, 7.082], [6.842, 6.506, 5.95], [6.709, 3.761, 11.944], [4.075, 10.397, 9.842], [9.694, 1.874, 10.943], [5.94, 9.67, 13.536], [4.591, 7.961, 9.98], [4.11, 4.374, 11.767], [2.27, 8.722, 10.861], [5.697, 9.758, 11.946], [1.992, 10.65, 13.556], [2.744, 3.192, 14.981], [10.347, 4.922, 11.131], [1.808, 2.898, 5.734], [3.081, 8.616, 6.594], [9.854, 3.924, 14.554], [2.212, 9.194, 23.519], [9.555, 4.368, 17.121], [5.712, 9.192, 23.515], [5.832, 8.294, 19.946], [2.152, 8.342, 17.283], [5.195, 4.129, 16.546], [3.963, 2.795, 23.081], [0.691, 6.818, 17.403], [4.763, 4.337, 18.463], [9.199, 2.953, 19.537], [6.641, 3.325, 18.702], [3.965, 4.264, 21.69], [7.464, 4.263, 21.699], [8.305, 4.525, 18.548], [2.221, 6.751, 23.463], [5.2, 0.977, 17.135], [0.462, 4.267, 21.702], [7.462, 2.79, 23.085], [7.398, 9.109, 13.924], [2.222, 0.644, 19.754], [9.212, 6.75, 23.47], [5.477, 2.354, 15.547], [0.57, 6.666, 19.392], [5.832, 0.604, 19.85], [2.903, 9.818, 15.887], [1.776, 5.034, 19.778], [2.216, 3.943, 23.511], [7.466, 1.538, 21.499], [4.833, 9.672, 16.173], [3.971, 6.792, 21.504], [0.455, 1.541, 21.504], [7.378, 6.277, 18.032], [5.715, 5.382, 21.987], [0.46, 9.513, 21.705], [7.465, 6.791, 21.508], [0.339, 7.931, 13.815], [3.961, 9.512, 21.698], [9.21, 3.942, 23.519], [1.432, 0.74, 15.845], [4.246, 7.341, 19.486], [3.964, 8.044, 23.091], [4.088, 0.819, 18.989], [0.462, 8.046, 23.098], [9.212, 5.383, 21.994], [3.551, 2.785, 18.817], [5.714, 1.499, 23.451], [7.462, 8.043, 23.095], [3.961, 1.538, 21.499], [9.105, 0.255, 19.822], [7.464, 9.51, 21.7], [5.714, 6.748, 23.464], [7.635, 7.615, 19.515], [0.461, 2.795, 23.089], [3.939, 6.135, 17.864], [5.713, 10.626, 21.982], [0.464, 6.793, 21.513], [9.21, 9.194, 23.523], [2.211, 10.63, 21.988], [5.71, 3.94, 23.511], [9.33, 9.807, 17.943], [3.96, 9.245, 18.112], [3.083, 2.014, 16.042], [9.212, 5.708, 19.886], [2.211, 1.503, 23.455], [9.211, 10.63, 21.988], [7.626, 1.559, 19.332], [2.215, 5.383, 21.989], [5.513, 7.787, 16.282], [9.208, 1.5, 23.462], [2.476, 7.349, 15.57], [5.475, 5.575, 19.898], [2.256, 4.622, 15.508], [4.698, 8.778, 14.112], [8.439, 6.214, 15.043], [4.288, 6.006, 15.202], [2.203, 7.855, 19.353], [1.022, 2.642, 19.38], [5.996, 5.514, 13.505], [8.36, 1.133, 17.454], [0.172, 5.898, 15.309], [0.822, 9.82, 17.278], [9.262, 8.626, 16.2], [9.238, 2.478, 15.954], [4.195, 3.34, 14.261], [5.659, 0.473, 14.558], [9.409, 9.333, 14.268], [8.029, 4.612, 13.722], [7.472, 9.019, 18.024], [9.613, 8.219, 19.277], [2.464, 8.355, 13.096], [7.524, 7.539, 16.296], [7.291, 2.936, 15.042], [0.648, 2.011, 17.25]]}, "run_times": ["melt and quench of 2 cells with the learned potential PET-MAD, 64 runs (166 atoms): 2,127 to 7,478 s each on 4 vCPUs (AMD EPYC, Intel Xeon).", "r²SCAN relaxation, 128 runs (166 atoms): 109 to 1,569 s each on 16 vCPUs (AMD EPYC, Intel Xeon).", "HSE06 single point, 4 runs (166 atoms): 486 to 1,029 s each on 16 vCPUs (AMD EPYC, Intel Xeon)."]}